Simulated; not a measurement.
{"series": "Knocking Mo, kicked with one shared ligand, off a monolayer of MoS₂, along the normal, after a modification (S replaced by F)", "what_changes": "the coverage, and with it the site", "about": "These values are gathered from the members' own records, and the series may have further members that aren't given here. A pair of members is compared in the methods that have both. The methods disagree on it if two put it in opposite orders, each by more than any stated margin, and it's otherwise too close to tell if one is within that margin. Signs are counted likewise. A percentage is null where the mean size is within the margin. Agreement between methods doesn't show that they're right.", "quantities": [{"quantity": "the least kick that takes it off, in eV", "methods_and_checks": ["Molecular dynamics in r²SCAN in VASP, on few k-points, with each threshold found to within 3%. Where surfaces are compared, each has one site, chosen for its few bonds to the host, and beside a foreign atom if any is. It needn't be the easiest site. A group's atoms all get the same velocity, and the threshold for a recoil of just one of them could be quite different. A sample was searched again in other functionals. Three thresholds in r²SCAN were checked against electron-beam damage. A threshold's largest part is the energy to free an atom, which was checked by 24 elements' cohesive energies, without zero-point or spin–orbit terms. In r²SCAN those are a mean of 0.36 eV (6%) off, and the differences between elements 0.51 eV (25%), of which 94% have the right sign. The three thresholds meet the marks that were set beforehand, and those differences miss theirs, of 20%. Neither check has a surface of this sort, so it's unchecked."], "members": [{"member": "2 in the cell, or 1.4 per nm²: MoF from atom 27, with 7 bonds to Mo and S", "note": "It probably has to squeeze past another atom.", "r²SCAN": 15.3}, {"member": "4 in the cell, or 2.9 per nm²: MoF from atom 21, with 6 bonds to F, Mo and S", "note": "MoF₂ leaves. It probably has to squeeze past another atom. Its own record lists doubts.", "r²SCAN": 11.0}, {"member": "12 in the cell, or 8.6 per nm²: MoF from atom 16, with 7 bonds to F, Mo and S", "note": "MoF₂ leaves. It probably has to squeeze past another atom. Its own record lists doubts.", "r²SCAN": 10.5, "PBEsol": 11.0, "RPBE": 9.05}]}, {"quantity": "the frozen removal energy, in eV", "methods_and_checks": ["In VASP, on few k-points. The energy to take the kicked atoms far away with every atom frozen, theirs and the slab's, as single points on the r²SCAN structure. The slab and the free atoms are each neutral, and each the lowest that a few starting spins led to. The other methods start from r²SCAN's electronic states, and only rVV10 has long-range dispersion. Nothing relaxes, so it's more than a desorption energy. It can't be measured."], "members": [{"member": "2 in the cell, or 1.4 per nm²: MoF from atom 27, with 7 bonds to Mo and S", "r²SCAN": 11.63, "r²SCAN+rVV10": 12.05, "PBEsol": 13.08, "RPBE": 10.63, "HSE06": 11.38}, {"member": "4 in the cell, or 2.9 per nm²: MoF from atom 21, with 6 bonds to F, Mo and S", "note": "Its own record lists doubts.", "r²SCAN": 8.27, "r²SCAN+rVV10": 8.69, "PBEsol": 9.63, "RPBE": 7.19, "HSE06": 7.78}, {"member": "12 in the cell, or 8.6 per nm²: MoF from atom 16, with 7 bonds to F, Mo and S", "note": "Its own record lists doubts.", "r²SCAN": 9.6, "r²SCAN+rVV10": 9.99, "PBEsol": 10.86, "RPBE": 8.41, "HSE06": 8.93}], "agreement": {"margin": 0.1, "all methods": {"on_each_member's_sign": {"agree": 3, "disagree": 0}, "on_each_pair's_order": {"agree": 3, "disagree": 0}}, "r²SCAN+rVV10 against r²SCAN": {"on_each_member's_sign": {"agree": 3, "disagree": 0}, "on_each_pair's_order": {"agree": 3, "disagree": 0}, "mean_difference": 0.41, "mean_absolute_difference_as_percent_of_the_mean_size": 4.2, "mean_absolute_difference_in_changes_between_members_as_percent_of_their_mean_size": 0.9}, "PBEsol against r²SCAN": {"on_each_member's_sign": {"agree": 3, "disagree": 0}, "on_each_pair's_order": {"agree": 3, "disagree": 0}, "mean_difference": 1.36, "mean_absolute_difference_as_percent_of_the_mean_size": 13.8, "mean_absolute_difference_in_changes_between_members_as_percent_of_their_mean_size": 5.7}, "RPBE against r²SCAN": {"on_each_member's_sign": {"agree": 3, "disagree": 0}, "on_each_pair's_order": {"agree": 3, "disagree": 0}, "mean_difference": -1.09, "mean_absolute_difference_as_percent_of_the_mean_size": 11.1, "mean_absolute_difference_in_changes_between_members_as_percent_of_their_mean_size": 5.7}, "HSE06 against r²SCAN": {"on_each_member's_sign": {"agree": 3, "disagree": 0}, "on_each_pair's_order": {"agree": 3, "disagree": 0}, "mean_difference": -0.47, "mean_absolute_difference_as_percent_of_the_mean_size": 4.8, "mean_absolute_difference_in_changes_between_members_as_percent_of_their_mean_size": 12.5}}}]}